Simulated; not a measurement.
{"material": "β-Ga₂O₃/β-Al₀.₅In₀.₂₅Ga₁.₂₅O₃ on β-Al₀.₅Ga₁.₅O₃(001)", "family": "junctions of β-Ga₂O₃'s alloys", "design": {"substrate": "beta-Al0.5Ga1.5O3", "face": "001", "first": "beta-Ga2O3", "second": "beta-Al0.5In0.25Ga1.25O3"}, "junction": "β-Ga₂O₃/β-Al₀.₅In₀.₂₅Ga₁.₂₅O₃ on β-Al₀.₅Ga₁.₅O₃(001)", "structure": "β-gallia", "substrate": "β-Al₀.₅Ga₁.₅O₃", "face": "(001)", "method": {"program": "dft", "version": "0.2.0 for most permittivities and relaxations of superlattices", "settings": "PAW at 520 eV. Each layer is relaxed in r²SCAN as a strained bulk crystal. Its band edges are those of a dielectric-dependent hybrid, which is PBE0 with its share of exact exchange set once to the inverse of the layer's electronic permittivity in r²SCAN. r²SCAN adds the shifts from a finer k-mesh and from spin–orbit coupling. The potentials at the atoms of an r²SCAN superlattice line up the two layers, whose middles are held while the interfaces relax, and the barriers are the mean of its two interfaces'."}, "check_against_measurements": {"summary": "The barrier for electrons was compared with 10 measured junctions of β-(Al,Ga)₂O₃ on β-Ga₂O₃ (Bhuiyan et al., 2020, 2021 and 2023; Wakabayashi et al., 2018), each a valence offset from photoemission plus measured gaps, with up to 52% Al, which was rounded to eighths. Its mean error was 0.07 eV in a value and 0.12 eV in a change between two junctions, but nine of the ten come from one laboratory and are uncertain by 0.15 to 0.2 eV, and four are on (100), which isn't offered here since its calculated value depends by up to 0.2 eV on where the alloy's cell is cut. The barrier for holes, on which the type of alignment rests, failed its check, and the face's effect, alloys with In or more Al, other substrates and the gaps are unchecked.", "properties": {"barrier for electrons": {"bar": "met", "least_change_taken_as_resolved": "0.2 eV"}}, "failed": {"barrier for holes": "an error in a change of 0.133 eV, against a bar of 0.06 and 0.125 for predicting no change"}}, "warnings": "An alloy is one small ordered cell, the interfaces are undoped, and the atoms don't vibrate. Whether a layer could be grown, or would relax its strain, separate or take another structure, is untested.", "definitions": "The barrier for electrons is the second layer's conduction edge less the first's, and that for holes is the first's valence edge less the second's. Of the four methods, the last is the result, and the only one that the check against measurements speaks of. The substrate only sets the lattice in the plane. Strain is positive under tension, against a lattice that in an alloy is interpolated linearly between calculated ones.", "barriers_from_the_first_layer_into_the_second_eV": {"r²SCAN": {"electrons": 0.155, "holes": -0.146}, "HSE06": {"electrons": 0.111, "holes": -0.147}, "dielectric-dependent hybrid": {"electrons": 0.156, "holes": -0.066}, "that hybrid with spin–orbit coupling": {"electrons": 0.156, "holes": -0.065}}, "calculated_alignment": "between straddling and staggered, as one barrier is under 0.1 eV", "layers": [{"material": "β-Ga₂O₃", "is_an_ordered_model_of_an_alloy": false, "strains_along_the_cell_vectors_in_the_plane_percent": [-0.91, -1.05], "principal_strains_in_the_plane_percent": [-1.05, -0.91], "strain_along_the_growth_percent": 0.63, "mean_bonds_A": {"Ga–O": 1.989, "Ga–O in tetrahedra": 1.839}, "electronic_permittivity_r2scan": 3.76, "share_of_exact_exchange": 0.266, "orbitals_of_the_edges_r2scan": {"valence": {"O 2p": 0.986, "Ga 3d": 0.007}, "conduction": {"O 2s": 0.321, "O 2p": 0.009, "Ga 4s": 0.654, "Ga 4p": 0.015}}, "gap_eV": {"r²SCAN": 3.12, "HSE06": 4.268, "dielectric-dependent hybrid": 5.15, "that hybrid with spin–orbit coupling": 5.15}, "structure_before_relaxing_A": {"symbols": ["O", "O", "O", "O", "O", "O", "O", "O", "O", "O", "O", "O", "Ga", "Ga", "Ga", "Ga", "Ga", "Ga", "Ga", "Ga"], "cell": [[12.142, 0.0, 0.0], [0.0, 3.007, 0.0], [-1.394873, 0.0, 5.67463]], "positions": [[1.849994, 0.0, 0.624209], [7.920994, 1.5035, 0.624209], [5.66395, 0.0, 1.45838], [11.73495, 1.5035, 1.45838], [9.431875, 0.0, 2.479813], [3.360875, 1.5035, 2.479813], [1.315253, 0.0, 3.194816], [7.386253, 1.5035, 3.194816], [5.083177, 0.0, 4.21625], [-0.987823, 1.5035, 4.21625], [8.897133, 0.0, 5.05042], [2.826133, 1.5035, 5.05042], [7.57573, 0.0, 1.781834], [1.50473, 1.5035, 1.781834], [3.171397, 0.0, 3.892796], [9.242397, 1.5035, 3.892796], [10.763271, 0.0, 1.163299], [4.692271, 1.5035, 1.163299], [-0.016144, 0.0, 4.51133], [6.054856, 1.5035, 4.51133]]}, "structure_after_relaxing_A": {"symbols": ["O", "O", "O", "O", "O", "O", "O", "O", "O", "O", "O", "O", "Ga", "Ga", "Ga", "Ga", "Ga", "Ga", "Ga", "Ga"], "cell": [[12.142, 0.0, 0.0], [0.0, 3.007, 0.0], [-1.383203, 0.0, 5.676808]], "positions": [[1.869191, 0.0, 0.626473], [7.940191, 1.5035, 0.626473], [5.665795, -0.0, 1.442296], [11.736795, 1.5035, 1.442296], [9.440105, 0.0, 2.485892], [3.369105, 1.5035, 2.485892], [1.318692, -0.0, 3.190916], [7.389692, 1.5035, 3.190916], [5.093002, 0.0, 4.234512], [-0.977998, 1.5035, 4.234512], [8.889607, -0.0, 5.050335], [2.818607, 1.5035, 5.050335], [7.559335, -0.0, 1.791732], [1.488335, 1.5035, 1.791732], [3.199462, -0.0, 3.885076], [9.270462, 1.5035, 3.885076], [10.735177, -0.0, 1.147103], [4.664177, 1.5035, 1.147103], [0.023621, 0.0, 4.529705], [6.094621, 1.5035, 4.529705]]}}, {"material": "β-Al₀.₅In₀.₂₅Ga₁.₂₅O₃", "is_an_ordered_model_of_an_alloy": true, "strains_along_the_cell_vectors_in_the_plane_percent": [-1.48, -1.54], "principal_strains_in_the_plane_percent": [-1.54, -1.48], "strain_along_the_growth_percent": 1.18, "mean_bonds_A": {"In–O": 2.126, "Al–O": 1.944, "Ga–O": 1.985, "Ga–O in tetrahedra": 1.84}, "electronic_permittivity_r2scan": 3.59, "share_of_exact_exchange": 0.278, "orbitals_of_the_edges_r2scan": {"valence": {"O 2p": 0.981, "Ga 3d": 0.009}, "conduction": {"O 2s": 0.296, "O 2p": 0.067, "In 5s": 0.139, "Al 3s": 0.074, "Ga 4s": 0.407, "Ga 4p": 0.011}}, "gap_eV": {"r²SCAN": 3.129, "HSE06": 4.232, "dielectric-dependent hybrid": 5.24, "that hybrid with spin–orbit coupling": 5.241}, "structure_before_relaxing_A": {"symbols": ["O", "O", "O", "O", "O", "O", "O", "O", "O", "O", "O", "O", "In", "Al", "Ga", "Al", "Ga", "Ga", "Ga", "Ga"], "cell": [[12.142, 0.0, 0.0], [0.0, 3.007, 0.0], [-1.358128, 0.0, 5.707893]], "positions": [[1.854036, 0.0, 0.627868], [7.925036, 1.5035, 0.627868], [5.673393, 0.0, 1.466928], [11.744393, 1.5035, 1.466928], [9.447932, 0.0, 2.494349], [3.376932, 1.5035, 2.494349], [1.33594, 0.0, 3.213544], [7.40694, 1.5035, 3.213544], [5.110479, 0.0, 4.240964], [-0.960521, 1.5035, 4.240964], [8.929836, 0.0, 5.080025], [2.858836, 1.5035, 5.080025], [7.587268, 0.0, 1.792278], [1.516268, 1.5035, 1.792278], [3.196604, 0.0, 3.915615], [9.267604, 1.5035, 3.915615], [10.770804, 0.0, 1.170118], [4.699804, 1.5035, 1.170118], [0.013069, 0.0, 4.537775], [6.084069, 1.5035, 4.537775]]}, "structure_after_relaxing_A": {"symbols": ["O", "O", "O", "O", "O", "O", "O", "O", "O", "O", "O", "O", "In", "Al", "Ga", "Al", "Ga", "Ga", "Ga", "Ga"], "cell": [[12.142, 0.0, 0.0], [0.0, 3.007, 0.0], [-1.354238, 0.0, 5.722958]], "positions": [[1.844298, -0.0, 0.686565], [8.043762, 1.5035, 0.500243], [5.506843, 0.0, 1.364925], [11.814829, 1.5035, 1.481951], [9.598016, -0.0, 2.636635], [3.27233, 1.5035, 2.456215], [1.28529, 0.0, 3.163143], [7.513602, 1.5035, 3.392288], [5.066543, 0.0, 4.185103], [-0.928809, 1.5035, 4.313452], [9.084016, 0.0, 5.11512], [2.762469, 1.5035, 5.007783], [7.565455, -0.0, 1.846213], [1.463602, 1.5035, 1.817337], [3.152154, 0.0, 3.843001], [9.392217, 1.5035, 4.010981], [10.808157, -0.0, 1.198875], [4.503332, 1.5035, 1.069958], [0.068639, -0.0, 4.605107], [6.06087, 1.5035, 4.534687]]}}], "superlattice": {"thicknesses_A": {"β-Al₀.₅In₀.₂₅Ga₁.₂₅O₃": 14.3, "β-Ga₂O₃": 14.2}, "atoms_held": [1, 4, 7, 10, 13, 16, 19, 21, 23, 25, 26, 28, 31, 34, 37, 39, 41, 44, 46, 48, 51, 53, 54, 56, 58, 60, 63, 66, 69, 72, 75, 78, 80, 82, 85, 88, 91, 93, 95, 98], "structure_before_relaxing_A": {"symbols": ["O", "O", "O", "O", "O", "O", "O", "O", "O", "O", "O", "O", "O", "O", "O", "O", "O", "O", "O", "O", "O", "O", "O", "O", "O", "O", "O", "O", "O", "O", "In", "In", "In", "Al", "Al", "Al", "Ga", "Ga", "Al", "Al", "Ga", "Ga", "Ga", "Ga", "Ga", "Ga", "Ga", "Ga", "Ga", "Ga", "O", "O", "O", "O", "O", "O", "O", "O", "O", "O", "O", "O", "O", "O", "O", "O", "O", "O", "O", "O", "O", "O", "O", "O", "O", "O", "O", "O", "O", "O", "Ga", "Ga", "Ga", "Ga", "Ga", "Ga", "Ga", "Ga", "Ga", "Ga", "Ga", "Ga", "Ga", "Ga", "Ga", "Ga", "Ga", "Ga", "Ga", "Ga"], "cell": [[12.142, 0.0, 0.0], [0.0, 3.007, 0.0], [5.298397, 0.0, 28.499415]], "positions": [[1.844298, 0.0, 0.686565], [12.63206, 0.0, 6.409523], [11.277822, 0.0, 12.132481], [8.043762, 1.5035, 0.500243], [6.689524, 1.5035, 6.223201], [5.335286, 1.5035, 11.946159], [5.506843, 0.0, 1.364925], [4.152605, 0.0, 7.087883], [2.798367, 0.0, 12.810841], [11.814829, 1.5035, 1.481951], [10.460591, 1.5035, 7.204909], [9.106353, 1.5035, 12.927867], [9.598016, 0.0, 2.636635], [8.243778, 0.0, 8.359593], [6.88954, 0.0, 14.082551], [3.27233, 1.5035, 2.456215], [1.918092, 1.5035, 8.179173], [12.705854, 1.5035, 13.902131], [1.28529, 0.0, 3.163143], [12.073052, 0.0, 8.886101], [7.513602, 1.5035, 3.392288], [6.159364, 1.5035, 9.115246], [5.066543, 0.0, 4.185103], [3.712305, 0.0, 9.908061], [11.213191, 1.5035, 4.313452], [9.858953, 1.5035, 10.03641], [9.084016, 0.0, 5.11512], [7.729778, 0.0, 10.838078], [2.762469, 1.5035, 5.007783], [13.550231, 1.5035, 10.730741], [7.565455, 0.0, 1.846213], [6.211217, 0.0, 7.569171], [4.856979, 0.0, 13.292129], [1.463602, 1.5035, 1.817337], [12.251364, 1.5035, 7.540295], [10.897126, 1.5035, 13.263253], [3.152154, 0.0, 3.843001], [1.797916, 0.0, 9.565959], [9.392217, 1.5035, 4.010981], [8.037979, 1.5035, 9.733939], [10.808157, 0.0, 1.198875], [9.453919, 0.0, 6.921833], [8.099681, 0.0, 12.644791], [4.503332, 1.5035, 1.069958], [3.149094, 1.5035, 6.792916], [13.936856, 1.5035, 12.515874], [12.210639, 0.0, 4.605107], [10.856401, 0.0, 10.328065], [6.06087, 1.5035, 4.534687], [4.706632, 1.5035, 10.257645], [9.933994, 0.0, 17.772272], [8.550791, 0.0, 23.44908], [3.862994, 1.5035, 17.772272], [14.621791, 1.5035, 23.44908], [13.730598, 0.0, 18.588095], [12.347395, 0.0, 24.264903], [7.659598, 1.5035, 18.588095], [6.276395, 1.5035, 24.264903], [5.362908, 0.0, 19.631691], [16.121705, 0.0, 25.308499], [11.433908, 1.5035, 19.631691], [10.050705, 1.5035, 25.308499], [10.766698, 0.0, 14.659907], [9.383495, 0.0, 20.336715], [8.000292, 0.0, 26.013523], [4.695698, 1.5035, 14.659907], [15.454495, 1.5035, 20.336715], [14.071292, 1.5035, 26.013523], [14.541008, 0.0, 15.703503], [13.157805, 0.0, 21.380311], [11.774602, 0.0, 27.057119], [8.470008, 1.5035, 15.703503], [7.086805, 1.5035, 21.380311], [5.703602, 1.5035, 27.057119], [6.195613, 0.0, 16.519326], [4.81241, 0.0, 22.196134], [15.571207, 0.0, 27.872942], [12.266613, 1.5035, 16.519326], [10.88341, 1.5035, 22.196134], [9.500207, 1.5035, 27.872942], [15.624138, 0.0, 18.937531], [14.240935, 0.0, 24.614339], [9.553138, 1.5035, 18.937531], [8.169935, 1.5035, 24.614339], [12.647468, 0.0, 15.354067], [11.264265, 0.0, 21.030875], [9.881062, 0.0, 26.707683], [6.576468, 1.5035, 15.354067], [5.193265, 1.5035, 21.030875], [15.952062, 1.5035, 26.707683], [6.65798, 0.0, 18.292902], [5.274777, 0.0, 23.96971], [12.72898, 1.5035, 18.292902], [11.345777, 1.5035, 23.96971], [9.471627, 0.0, 15.998696], [8.088424, 0.0, 21.675504], [6.705221, 0.0, 27.352312], [3.400627, 1.5035, 15.998696], [14.159424, 1.5035, 21.675504], [12.776221, 1.5035, 27.352312]]}, "structure_after_relaxing_A": {"symbols": ["O", "O", "O", "O", "O", "O", "O", "O", "O", "O", "O", "O", "O", "O", "O", "O", "O", "O", "O", "O", "O", "O", "O", "O", "O", "O", "O", "O", "O", "O", "In", "In", "In", "Al", "Al", "Al", "Ga", "Ga", "Al", "Al", "Ga", "Ga", "Ga", "Ga", "Ga", "Ga", "Ga", "Ga", "Ga", "Ga", "O", "O", "O", "O", "O", "O", "O", "O", "O", "O", "O", "O", "O", "O", "O", "O", "O", "O", "O", "O", "O", "O", "O", "O", "O", "O", "O", "O", "O", "O", "Ga", "Ga", "Ga", "Ga", "Ga", "Ga", "Ga", "Ga", "Ga", "Ga", "Ga", "Ga", "Ga", "Ga", "Ga", "Ga", "Ga", "Ga", "Ga", "Ga"], "cell": [[12.142, 0.0, 0.0], [0.0, 3.007, 0.0], [5.298397, 0.0, 28.499415]], "positions": [[1.837131, -0.0, 0.703435], [12.63206, 0.0, 6.409523], [11.291241, 0.0, 12.131199], [8.07593, 1.5035, 0.483616], [6.689524, 1.5035, 6.223201], [5.320051, 1.5035, 11.932845], [5.512726, -0.0, 1.412807], [4.152605, 0.0, 7.087883], [2.757125, 0.0, 12.789752], [11.813389, 1.5035, 1.466151], [10.460591, 1.5035, 7.204909], [9.120944, 1.5035, 12.933792], [9.599259, -0.0, 2.645818], [8.243778, 0.0, 8.359593], [6.858102, 0.0, 14.000779], [3.269689, 1.5035, 2.467132], [1.918092, 1.5035, 8.179173], [12.70573, 1.5035, 13.92501], [1.280788, -0.0, 3.165365], [12.073052, 0.0, 8.886101], [7.512548, 1.5035, 3.385439], [6.159364, 1.5035, 9.115246], [5.0618, -0.0, 4.20358], [3.712305, 0.0, 9.908061], [11.212458, 1.5035, 4.311979], [9.858953, 1.5035, 10.03641], [9.084016, 0.0, 5.11512], [7.732797, 0.0, 10.829775], [2.762469, 1.5035, 5.007783], [13.533375, 1.5035, 10.722307], [7.578027, 0.0, 1.82485], [6.211217, 0.0, 7.569171], [4.801649, 0.0, 13.25922], [1.462076, 1.5035, 1.827706], [12.251364, 1.5035, 7.540295], [10.917346, 1.5035, 13.263574], [3.15421, -0.0, 3.847641], [1.797916, 0.0, 9.565959], [9.385956, 1.5035, 4.012113], [8.037979, 1.5035, 9.733939], [10.800779, -0.0, 1.212179], [9.453919, 0.0, 6.921833], [8.116857, 0.0, 12.620938], [4.520861, 1.5035, 1.099067], [3.149094, 1.5035, 6.792916], [13.902822, 1.5035, 12.510593], [12.210639, 0.0, 4.605107], [10.86095, 0.0, 10.32297], [6.06087, 1.5035, 4.534687], [4.702942, 1.5035, 10.245484], [9.959268, 0.0, 17.781567], [8.550791, 0.0, 23.44908], [3.844819, 1.5035, 17.778679], [14.621791, 1.5035, 23.44908], [13.730598, 0.0, 18.588095], [12.352027, -0.0, 24.277238], [7.659598, 1.5035, 18.588095], [6.272534, 1.5035, 24.243951], [5.362908, 0.0, 19.631691], [16.135219, -0.0, 25.32351], [11.433908, 1.5035, 19.631691], [10.042932, 1.5035, 25.293883], [10.741, 0.0, 14.609635], [9.383495, 0.0, 20.336715], [7.98023, 0.0, 25.999252], [4.702353, 1.5035, 14.791858], [15.454495, 1.5035, 20.336715], [14.093641, 1.5035, 26.005755], [14.502693, 0.0, 15.657356], [13.157805, 0.0, 21.380311], [11.732908, -0.0, 27.051574], [8.512158, 1.5035, 15.747061], [7.086805, 1.5035, 21.380311], [5.746942, 1.5035, 27.064702], [6.234665, -0.0, 16.540094], [4.81241, 0.0, 22.196134], [15.656548, -0.0, 27.917257], [12.253367, 1.5035, 16.508205], [10.88341, 1.5035, 22.196134], [9.417042, 1.5035, 27.823293], [15.624138, 0.0, 18.937531], [14.263911, 0.0, 24.617844], [9.553138, 1.5035, 18.937531], [8.150105, 1.5035, 24.612388], [12.601234, 0.0, 15.326456], [11.264265, 0.0, 21.030875], [9.84875, 0.0, 26.671219], [6.636387, 1.5035, 15.397036], [5.193265, 1.5035, 21.030875], [15.987731, 1.5035, 26.749942], [6.667039, -0.0, 18.30955], [5.274777, 0.0, 23.96971], [12.719848, 1.5035, 18.289849], [11.345777, 1.5035, 23.96971], [9.50692, 0.0, 16.003991], [8.088424, 0.0, 21.675504], [6.732779, -0.0, 27.405735], [3.33698, 1.5035, 16.033569], [14.159424, 1.5035, 21.675504], [12.754968, 1.5035, 27.277842]]}}, "run_times": ["r²SCAN relaxation of a strained layer in the DFT code, 2 runs (20 atoms): 13 to 58 s each on 16 vCPUs (AMD EPYC, Intel Xeon).", "r²SCAN bands and permittivity of a strained layer in the DFT code, 2 runs (20 atoms): 75 to 138 s each on 16 vCPUs (AMD EPYC).", "r²SCAN, HSE06, dielectric-dependent hybrid and spin–orbit levels of a strained layer in the DFT code, 2 runs (20 atoms): 73 to 167 s each on 16 vCPUs (AMD EPYC).", "r²SCAN relaxation of the superlattice (100 atoms): 90 s on 16 vCPUs (AMD EPYC)."]}